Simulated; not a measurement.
{"formula": "Bi2ZnMnO6", "space_group": "P4mm", "property": "lattice thermal conductivity", "of": {"temperature_K": 300}, "method": {"name": "harmonic phonons by finite displacements in r²SCAN+U", "program": "Our DFT code for the forces and phonopy 4.13 for the interpolation, with our own scripts for the force constants and sums", "known_error": "In our tests of r²SCAN, 11 of 136 crystals with a measured structure had an imaginary mode, and in 7 crystals whose lowest mode was at 20i to 73i cm⁻¹, VASP's lay within 9 cm⁻¹ of it."}, "notes": ["The vibrations are calculated without spin–orbit coupling, which can shift them with such heavy atoms.", "The remaining notes are on the crystal's structure and ground state.", "In our tests on oxides, the gap in r²SCAN with a U missed measured ones by 0.5 eV on average, and was about as often too wide as too narrow.", "r²SCAN+U can choose the wrong magnetic order, or give one to a crystal that really has none."], "caution": "Some of these results are doubtful; see the notes after them.", "values": {"conductivity_W_per_m_K": null}, "structure": {"cell": {"a": 5.282, "c": 4.593}, "sites": [["Bi", "2c", 0.5, 0, 0], ["Zn", "1a", 0, 0, 0.4549], ["Mn", "1b", 0.5, 0.5, 0.4043], ["O", "1a", 0, 0, 0.8652], ["O", "1b", 0.5, 0.5, 0.7887], ["O", "4d", 0.259, 0.259, 0.2981]], "relaxed_in": "r²SCAN+U (U = 1.7 eV on Mn)", "starting_structure": "a calculated one from the Alexandria database"}, "ground_state": {"method": "r²SCAN+U", "program": "our DFT code", "energy_above_hull_meV_per_atom": 98, "magnetic_order": "antiferromagnetic"}, "notes_on_the_results": {"notes": ["No conductivity was calculated, since the Boltzmann equation needs every phonon to be real.", "There are imaginary modes at 6 of the 6 wavevectors that were calculated. The lowest calculated mode is 150i cm⁻¹ at Γ. It has 63% of its kinetic energy on O and 33% on Bi, and moves the atoms mostly perpendicular to c. O moves furthest. So the crystal would distort at 0 K, unless zero-point motion prevents it. Heat can make such a structure stable, which harmonic phonons can't show."]}, "run_times": {"this_property": ["Our DFT code, r²SCAN+U single point (20 atoms, 128 k-points, spin-polarised): 62 s on 4 vCPUs (Intel Xeon).", "Our DFT code, r²SCAN+U single point, 51 runs (spin-polarised): from 20 s (20 atoms, 128 k-points) to 3.2 min (40 atoms, 4×4×4 k-mesh) on 16 vCPUs (Intel Xeon), summing to 73 min.", "Our DFT code, PBEsol+U single point, 6 runs (20 atoms, spin-polarised): from 8 s (24 k-points, light settings) to 27 s (192 k-points) on 4 vCPUs (Intel Xeon), summing to 79 s.", "Our DFT code, PBEsol+U relaxation, 2 runs (20 atoms, spin-polarised): 11 s (144 k-points, 2 steps) and 15 s (72 k-points, 8 steps) on 16 vCPUs (Intel Xeon).", "Our DFT code, PBEsol+U search for the lowest filling of the orbitals (20 atoms, 12 k-points, spin-polarised, light settings): 11 s on 4 vCPUs (Intel Xeon).", "Our DFT code, PBEsol+U single point with band energies, 2 runs (20 atoms, 144 k-points, spin-polarised): 12 s (bands at 26 k-points) and 28 s (bands at 72 k-points) on 16 vCPUs (Intel Xeon).", "Our DFT code, PBEsol+U single point with band energies (20 atoms, 144 k-points, bands at 6 k-points, spin-polarised): 24 s on 4 vCPUs (Intel Xeon).", "Our DFT code, PBEsol+U DFPT permittivity and Born charges with their ground state (20 atoms, 144 k-points, further k-points of its own for the field's response, spin-polarised): 93 s on 16 vCPUs (Intel Xeon).", "phonopy, phonon spectrum and thermal properties from given force constants (10 atoms): 3 s on 4 vCPUs (AMD EPYC).", "phonopy, phonon density of states from given force constants (10 atoms): 2 s on 4 vCPUs (AMD EPYC).", "Together these used 21 vCPU-hours."]}}